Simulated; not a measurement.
{"formula": "Si2ON2", "space_group": "Cmc2_1", "property": "relaxed structure and ground state", "method": {"name": "optB86b-vdW", "program": "VASP 6.6.1", "in_general": "The crystal is relaxed with density functional theory in VASP, a plane-wave PAW code, using optB86b-vdW, a nonlocal van der Waals functional, with spin. DFT starts from a learned potential's guess (PET-MAD or PET-OMat) where that lies near the starting structure, and from the starting structure too where the guess goes far. A few collinear magnetic orders are tried wherever a moment survives, and the relaxation keeps the starting symmetry unless such an order lowers it. All this is at 0 K, for perfectly ordered crystals, without zero-point energy, spin–orbit coupling or a Hubbard U. VASP gives the energies, forces and stresses, and our own optimiser moves the atoms and the cell, with the stress corrected for the finite cutoff."}, "values": {"volume_Å3_per_atom": 11.96, "density_g_per_cm3": 2.78, "formation_energy_eV_per_atom": -1.728, "band_gap_eV": 5.01, "least_direct_gap_eV": 5.01, "magnetic_order": "none"}, "structure": {"cell": {"a": 8.927, "b": 5.503, "c": 4.871}, "sites": [["Si", "8b", 0.1757, 0.1529, 0], ["O", "4a", 0, 0.2223, 0.0582], ["N", "8b", 0.2148, 0.1251, 0.6535]], "relaxed_in": "optB86b-vdW", "starting_structure": "a measured one from the Crystallography Open Database", "before_relaxation": {"space_group": "Cmc2_1", "cell": {"a": 8.872, "b": 5.492, "c": 4.849}, "sites": [["Si", "8b", 0.1768, 0.1511, 0], ["O", "4a", 0, 0.2127, 0.0515], ["N", "8b", 0.219, 0.1229, 0.6548]]}}, "measured": ["Measured at an unlisted temperature: a = 8.872 Å, b = 5.492 Å and c = 4.849 Å (Sjöberg et al., Acta Crystallographica C, 1991; COD 2000185). The relaxed volume is 1.3% larger. In the measured cell, the relaxed fractional coordinates put every atom within 0.06 Å of its measured place."], "notes_on_the_results": {"notes": ["Relaxed Si₂ON₂: space group Cmc2_1, 10 atoms in the primitive cell, 11.96 Å³ per atom, 2.78 g/cm³", "Neighbours: Si has 1 O at 1.64 Å and 3 N (2 at 1.73 and 1 at 1.74 Å) [SiON₃ tetrahedron]. O has 2 Si at 1.64 Å (146° apart). N has 3 Si (2 at 1.73 and 1 at 1.74 Å). The shortest Si–Si distance is 2.96 Å.", "Formation energy: −1.728 eV per atom, from Si (space group Fd-3m), O₂ molecules and N₂ molecules.", "Magnetism: no moments survive from a start with parallel spins.", "Band gap (optB86b-vdW): 5.01 eV, direct, at Γ."]}, "run_times": {"this_calculation": ["VASP, optB86b-vdW single point, 2 runs (10 atoms): 25 s (48 k-points, spin-polarised, light settings) and 69 s (180 k-points) on 16 vCPUs (AMD EPYC).", "The learned potential PET-OMat, finite-difference Hessian to precondition DFT's relaxation (10 atoms): 11 s on 4 vCPUs (AMD EPYC).", "VASP, optB86b-vdW relaxation (10 atoms, 48 k-points, 4 steps): 1.7 min on 16 vCPUs (AMD EPYC).", "VASP, optB86b-vdW single point with band energies (10 atoms, 72 k-points, bands at 104 k-points): 72 s on 16 vCPUs (AMD EPYC).", "Together these used 72 vCPU-minutes."]}}